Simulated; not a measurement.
{"formula": "NiRhSn", "space_group": "P4/nmm", "property": "orbital make-up of the electronic states", "method": {"name": "r²SCAN, with Löwdin's projections of the states", "program": "our DFT code", "known_error": "In our tests on 61 crystals, our DFT code and VASP agreed within 0.05 eV on a centre and 1 point on a share nine times in ten, but another choice of orbitals often changes a share by 10 to 60% of itself, and typically moves a centre by 0.1 eV, or by 0.3 for an early metal's d and 0.7 for a metal's p."}, "notes": ["Our DFT code projects the states on free atoms' orbitals, made orthogonal by Löwdin's method, and our own script averages over energy, so counts and shares are approximate.", "A shell's centre is the mean energy of the middle 80% of its filled states, over all its element's atoms, and its marks are the means around their 10% and 90% points. Its count includes its share of the bonds, so a formally empty shell has one too.", "Energies are from the Fermi level, and states are counted down to −12 eV, or −17 for Sn 5s and Sn 5p. A shell may have gaps between its marks, so its centre is a mean and needn't be a level. Weight in a distant band can pull a mark far out, and the centre too.", "Densities of states are of both spins, and are converged to about 5%, except beside narrow peaks and in dips. Those at the Fermi level are averaged over about 0.1 eV, so beside a steep edge they take in its tail.", "The rest of the states lies in shells that aren't named, such as most elements' outer s, or in no orbital, as between the atoms. Most metals' empty p shells aren't projected on, so their neighbours' counts and shares take in part of that weight.", "These states are calculated without spin–orbit coupling, which would split Sn 5p."], "values": {"filled_shells": {"Ni 3d": {"electrons_per_atom": 8.9, "centre_eV": -1.58, "lower_mark_eV": -3.2, "upper_mark_eV": -0.5}, "Rh 4d": {"electrons_per_atom": 8.5, "centre_eV": -2.23, "lower_mark_eV": -4.2, "upper_mark_eV": -0.6}, "Sn 5s": {"electrons_per_atom": 1.4, "centre_eV": -8.34, "lower_mark_eV": -9.8, "upper_mark_eV": -4.4}, "Sn 5p": {"electrons_per_atom": 2.7, "centre_eV": -3.86, "lower_mark_eV": -6.0, "upper_mark_eV": -1.5}}, "states_at_the_fermi_level_per_eV_per_atom": 0.75, "mean_states_per_eV_per_atom_in_ranges_from_the_fermi_level": {"−1.5 to 0 eV": 1.72, "−0.3 to 0 eV": 1.03, "0 to 0.3 eV": 0.67, "0 to 1.5 eV": 0.35}, "shares_at_the_fermi_level_percent": {"Ni 3d": 44, "Rh 4d": 35, "Sn 5p": 12, "Sn 5s": 4, "the rest": 6}, "states_at_the_fermi_level_per_eV_per_atom_of_its_element": {"Ni 3d": 0.99, "Rh 4d": 0.79, "Sn 5s": 0.085, "Sn 5p": 0.26}}, "structure": {"origin_choice": 2, "cell": {"a": 3.782, "c": 6.41}, "sites": [["Ni", "2a", 0.75, 0.25, 0], ["Rh", "2c", 0.25, 0.25, 0.3241], ["Sn", "2c", 0.25, 0.25, 0.7299]], "relaxed_in": "r²SCAN", "starting_structure": "a calculated one from the Alexandria database"}, "ground_state": {"method": "r²SCAN", "program": "our DFT code", "energy_above_hull_meV_per_atom": 128, "magnetic_order": "none"}, "notes_on_the_results": {"notes": ["Within 1.5 eV of the Fermi level the density of states, per eV and atom and averaged over about 0.1 eV, is highest (2.69) at −0.60 eV. It stays above half of that from −1.68 to −0.43 eV, which reaches beyond those 1.5 eV. Within 1.5 eV of the Fermi level it is lowest (0.15) at +0.70 eV."]}, "run_times": {"this_property": ["Our DFT code, r²SCAN single point with density of states (6 atoms, 486 k-points, 2,890-point k-mesh for the density of states): 34 s on 4 vCPUs (Intel Xeon)."]}}